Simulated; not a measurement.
{"formula": "Cu2AsPO7", "space_group": "Cm", "property": "refractive index and optical absorption", "method": {"name": "r²SCAN by independent particles, moved to HSE06's gap, without excitons, local fields, phonons or spin–orbit coupling", "program": "dft", "known_error": "We have no test on magnets, and in our tests on 54 other crystals with direct gaps over 1.2 eV, it missed the refractive index measured below the gap by 3% on average."}, "notes": ["The onsets share the error of HSE06's gap. In our tests on nine magnetic oxides of copper, HSE06's gap was always wider than the measured one, by 1.4 eV on average.", "The remaining notes are on the crystal's structure and ground state.", "r²SCAN can choose the wrong magnetic order, or give one to a crystal that really has none."], "caution": "Some of these results are doubtful; see the notes after them.", "structure": {"cell": {"a": 7.025, "b": 8.171, "c": 4.745, "beta": 110.49}, "sites": [["Cu", "4b", 0, 0.1883, 0], ["As", "2a", 0.2862, 0, 0.6174], ["P", "2a", 0.6919, 0, 0.4362], ["O", "2a", 0.1159, 0, 0.2643], ["O", "2a", 0.5248, 0, 0.5888], ["O", "2a", 0.8909, 0, 0.7189], ["O", "4b", 0.1814, 0.3455, 0.2572], ["O", "4b", 0.2756, 0.169, 0.8086]], "relaxed_in": "r²SCAN", "starting_structure": "a calculated one from the Open Quantum Materials Database"}, "values": {"refractive_index_at_long_wavelengths": 1.8, "electronic_permittivity": 3.24, "refractive_index_at_589_nm": 1.84, "refractive_index_at_589_nm_by_polarisation": {"at 29° from a": 1.71, "at 50° from c": 1.88, "along b": 1.91}, "birefringence_at_long_wavelengths": 0.173, "birefringence_at_589_nm": 0.198, "abbe_number": 30, "onset_of_direct_absorption_at_1_per_μm_eV": 4.27, "onset_above_band_gap_eV": 0.09, "onset_of_direct_absorption_at_10_per_μm_eV": 4.34, "direct_absorption_at_589_nm_per_μm": 0, "efficiency_of_an_ideal_solar_cell_0.5_μm_thick_by_direct_absorption_percent": 0.0}, "ground_state": {"method": "r²SCAN", "program": "dft", "energy_above_hull_meV_per_atom": 8, "magnetic_order": "antiferromagnetic"}, "notes_on_the_results": {"notes": ["Every transition is moved up by 2.79 eV, which makes the least direct gap 4.27 eV, as in HSE06. The band gap in HSE06 is 4.18 eV, and without phonons nothing is absorbed between the two.", "The transition across r²SCAN's least direct gap is weak: its Kane energy 2|p|²/m is 0.07 eV, as a mean over polarisations. No transition at that point up to 3.0 eV higher has a mean Kane energy of 1 eV. But absorption is strong just above that gap, so the transition across the least direct gap doesn't describe the edge.", "Some polarisation reaches 1 per μm at 4.27 eV, and at 4.37 eV all of them do, a spread of 0.09 eV. The first polarisation lies along a and the last along b, 90° apart.", "Up to 11 eV, the mean ε₂, smoothed, has peaks of 2.8 at 4.8 eV and 2.0 at 8.3 eV.", "The shift exceeds the gap that it corrects, so the strength of the absorption near the edge is uncertain. Where that absorption is strong, the index is uncertain too, even at long wavelengths. In a magnet one shift for all transitions is crude, and those within an ion's own shell, which colour many such crystals, are missing. Local fields, which are strong in a molecule or a molecular ion, would lower the index most along its bonds, and can halve the birefringence.", "The remaining notes are on the crystal's structure and ground state.", "The crystal's relaxation moved far from the starting structure.", "Without a U, the gap in r²SCAN of a compound with moments on an open d shell can be several times too narrow."]}, "run_times": {"this_property": ["HSE06 single point with band energies (22 atoms, 45 k-points, bands at 9 k-points, spin-polarised): 2.2 min on 16 vCPUs (AMD EPYC).", "r²SCAN single point with independent-particle optics, 2 runs (22 atoms, 162 k-points, spin-polarised): 53 s (1 k-point for the optics, 28 empty bands) and 20 min (59 empty bands) on 16 vCPUs (AMD EPYC).", "Together these used 6.1 vCPU-hours."]}}